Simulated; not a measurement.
{"formula": "Ca3Co4P4", "space_group": "I-43m", "property": "surface energy and work function", "of": {"face": "(2 1 1)", "terminations": ["P, with 2 P at 0.31 Å beneath it as cut", "CaCoP, with 2 Co at 0.76 Å beneath it as cut"]}, "method": {"name": "r²SCAN on a slab", "program": "dft"}, "notes": ["The cut breaks 23.6 Ca–P (2.85 to 3.36 Å), 10.1 Co–P (2.18 to 2.28 Å) and 5.0 Co–Co (2.65 Å) bonds per nm², for the two new faces together.", "The slab's two sides differ, so its energy and stress are their means, and any pair of numbers is in the order of the terminations.", "The slab is bare and stoichiometric. A learned potential (PET-OMat) chose its cut and starting positions, from which r²SCAN relaxed it, with its middle held.", "The remaining notes are on the crystal's structure and ground state.", "r²SCAN puts the magnetic metals Cr, Fe and Co too low in energy beside many of their compounds, so one that has been made can seem unstable, most of all where that element is among its competing phases.", "r²SCAN can give a metal moments that are too large, or that the real one lacks, and can choose the wrong order."], "caution": "Some of these results are doubtful; see the notes after them.", "values": {"mean_surface_energy_J_per_m2": null, "work_function_eV": null}, "structure": {"cell": {"a": 6.967}, "sites": [["Ca", "6b", 0, 0.5, 0.5], ["Co", "8c", 0.1343, 0.1343, 0.1343], ["P", "8c", 0.315, 0.315, 0.315]], "relaxed_in": "r²SCAN", "starting_structure": "a calculated one from the Alexandria database", "slab": {"atoms": 44, "thickness_A": 11.4, "surface_cell": {"a": 6.03, "b": 9.85, "gamma": 90.0}}}, "ground_state": {"method": "r²SCAN", "program": "dft", "energy_above_hull_meV_per_atom": 42, "magnetic_order": "ferromagnetic", "kind_of_order_is_decided_in_this_method": false}, "notes_on_the_results": {"notes": ["Those differ slightly, which adds to the error of any difference between the runs, and can by itself fail a check.", "The slab, or the cell that it's set against, may not have kept the crystal's state of spins and orbitals. So its figures are unreliable, and none is given as a value.", "The remaining notes are on the crystal's structure and ground state.", "The magnetic order is undecided, since the lowest states are too close to rank with confidence."], "on_the_method": {"known_error": "None applies, since it gives no value."}}, "run_times": {"this_property": ["The learned potential PET-OMat, first guess at the structure, which DFT may not use (11 atoms): 8 s on 4 vCPUs (Intel Xeon).", "The learned potential PET-OMat, screening and relaxations of candidate slabs, 3 runs (at most 96 atoms): from 1.8 min to 2.8 min (both of those: 1 face) on 16 vCPUs, summing to 7.0 min.", "r²SCAN relaxation in a fixed cell, 5 runs (spin-polarised, cell with vacuum): from 2.2 min (33 atoms, 36 k-points, 6 steps) to 10 min (66 atoms, 24 k-points, 5 steps) on 16 vCPUs, summing to 33 min.", "r²SCAN single point, 11 runs (spin-polarised): from 70 s (11 atoms, 1,216 k-points) to 8.1 min (66 atoms, 36 k-points, cell with vacuum) on 16 vCPUs, summing to 37 min.", "r²SCAN relaxation in a fixed cell (33 atoms, 36 k-points, spin-polarised, cell with vacuum, 5 steps): 18 min on 16 vCPUs (AMD EPYC).", "Together these used 25 vCPU-hours.", "These runs were for 6 cuts of its faces together."]}}